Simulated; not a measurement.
{"material": "amorphous Ta₅₀La₃₅Hf₁₅ oxide", "family": "amorphous high-κ oxides", "design": {"base": "Ta", "second": "Hf", "second_percent": 15, "third": "La", "third_percent": 35, "fourth": null, "fourth_percent": 0, "nitrogen": 0}, "nominal_atomic_percent": {"Hf": 4.88, "La": 11.38, "O": 67.48, "Ta": 16.26}, "method": "One cell of this glass, which learned potentials quenched from the melt and DFT then relaxed. One cell's values scatter about the glass's. Springs kept the hot anions from pairing. So fast a quench leaves more disorder than a real glass has, and the composition may really crystallise or unmix. VASP then calculated the cells in r²SCAN+rVV10 at one k-point, without spin. A cell counts as relaxed if no force is over 0.15 eV/Å. A learned potential proposes how the ions follow a strain or a field, and directions in which it slides are pinned. That can leave one cell's modulus a fifth too high. The moduli are Voigt's averages, an upper bound. Neighbours are counted within 1.32 times the cation's usual distance to its three nearest anions, and their means are over the cations. The mean bond length averages each kind of bond's median. The formation energy is from the elements' crystals and molecules, whose runs had their own cutoff and k-meshes, with no correction. The electrons' responses are plain r²SCAN's. The spectrum is of independent electrons on a finer mesh, with the empty bands raised by HSE06's shift. Tauc's line is fitted where α is 30,000 to 200,000 per cm, and no gap is given where it ends well below the cells' lowest transitions. The index is at 633 nm, from ε∞ in a finite field, with that spectrum's dispersion.", "check_against_measurements": {"summary": "Against measurements on dense films and bulk glasses of oxides and oxynitrides, this method's mean error, and its root-mean-square error in a change, were: density 1% low and 5% (45 cases); Young's modulus 18% low and 21% (29 cases); index 1% high and 3% (34 cases); dielectric constant κ 3% low and 37% (76 cases); Tauc gap 13% low and 23% (31 cases, and 1 with no value). Over amorphous materials of all sorts, they were 1% high and 2% for 50 bond lengths, and 1% high and 13% for 53 coordination numbers. No formation energy or thermal conductivity was compared.", "properties": {"density": {"bar": "met", "least_change_taken_as_resolved": "12%"}, "Young's modulus": {"bar": "missed, with an error in a change of 21% (23% among films), against a bar of 11% and 64% for predicting no change", "least_change_taken_as_resolved": "26%"}, "refractive index": {"bar": "missed, with an error in a change of 4.1% among films, against a bar of 3.5% and 19% for predicting no change", "least_change_taken_as_resolved": "7%"}, "dielectric constant κ": {"bar": "missed, with an error in a change of 37% (45% among films), against a bar of 15% and 90% for predicting no change", "least_change_taken_as_resolved": "57%"}, "Tauc gap": {"bar": "missed, with an error in a change of 23%, against a bar of 9% and 39% for predicting no change", "least_change_taken_as_resolved": "26%"}, "mean bond length": {"bar": "missed, with an error in a change of 2.7% among films, against a bar of 2% and 22% for predicting no change", "least_change_taken_as_resolved": "4%"}, "mean coordination number": {"bar": "missed, with an error in a change of 13% (15% among films), against a bar of 10% and 69% for predicting no change", "least_change_taken_as_resolved": "17%"}}}, "known_limit": "In the comparison with measurements, five of nine films with much La or Zr had a calculated κ of 1.6 to 1.8 times the measured one, though two of LaLuO₃ had a third too little. So a rise in κ that comes from adding either may not be real.", "atoms_in_the_cell": {"Hf": 5, "La": 12, "O": 68, "Ta": 16}, "density_g_per_cm3": 7.608, "youngs_modulus_gpa": 101.331, "mean_coordination": 6.606, "mean_bond_length_angstrom": 2.224, "formation_energy_ev_per_atom": -3.441, "bulk_modulus_gpa": 93.737, "shear_modulus_gpa": 38.388, "failures": [], "structure_from_the_learned_potential": {"cubic_cell_side_angstrom": 11.356, "positions_angstrom": {"Hf": [[8.049, 5.661, 5.426], [10.575, 3.142, 4.872], [1.973, 0.273, 8.484], [3.696, 3.295, 10.06], [2.437, 5.264, 3.98]], "La": [[3.165, 7.948, 7.083], [6.821, 8.236, 1.353], [5.326, 11.341, 7.297], [2.58, 3.33, 6.704], [9.615, 1.766, 1.454], [10.601, 9.616, 7.407], [6.715, 7.665, 8.157], [10.093, 2.394, 8.115], [3.375, 9.116, 2.665], [6.853, 1.871, 4.408], [10.461, 7.534, 2.743], [2.548, 1.985, 2.281]], "O": [[11.015, 1.398, 3.858], [4.657, 3.397, 1.286], [1.846, 9.979, 7.343], [2.977, 3.361, 4.309], [5.16, 1.01, 2.579], [0.471, 4.61, 4.552], [2.522, 10.96, 1.26], [4.257, 1.238, 11.205], [0.652, 7.898, 6.674], [7.745, 6.534, 10.265], [2.209, 3.111, 0.008], [9.188, 4.116, 5.996], [11.028, 5.57, 1.657], [1.88, 7.152, 8.946], [7.12, 2.724, 2.036], [6.318, 2.416, 6.909], [2.494, 0.12, 3.75], [6.334, 5.572, 1.583], [2.392, 4.805, 1.942], [7.311, 0.138, 8.571], [2.044, 4.335, 8.971], [7.144, 0.572, 0.354], [9.244, 3.469, 3.249], [0.307, 2.839, 1.684], [11.254, 8.712, 10.791], [2.441, 5.751, 6.01], [1.628, 11.109, 10.371], [0.116, 10.524, 5.2], [6.905, 4.364, 4.243], [2.693, 8.876, 11.067], [6.449, 11.017, 5.177], [10.298, 6.502, 9.86], [3.065, 1.959, 8.683], [1.55, 6.018, 11.062], [10.979, 4.214, 10.361], [9.718, 10.241, 9.69], [9.257, 1.456, 10.301], [0.008, 5.34, 7.472], [0.337, 2.678, 6.503], [4.027, 5.263, 10.902], [1.133, 6.97, 4.08], [3.908, 10.682, 9.137], [8.526, 0.482, 3.294], [7.274, 7.633, 5.667], [8.406, 6.196, 3.288], [4.197, 7.246, 0.975], [4.527, 4.271, 8.112], [5.842, 3.017, 9.9], [5.705, 8.849, 3.452], [8.281, 9.001, 3.185], [8.946, 9.989, 5.601], [2.939, 0.736, 6.432], [6.918, 5.396, 7.195], [0.034, 0.506, 8.101], [4.168, 6.036, 3.298], [8.96, 8.171, 8.421], [5.015, 9.885, 0.664], [1.012, 8.925, 2.019], [7.643, 9.346, 10.679], [9.192, 1.454, 5.814], [4.466, 7.43, 9.232], [2.973, 9.212, 5.025], [9.893, 6.708, 5.281], [10.76, 11.086, 1.102], [5.311, 9.098, 7.063], [8.671, 4.346, 0.684], [8.303, 4.017, 9.042], [9.102, 7.767, 0.798]], "Ta": [[2.018, 10.775, 5.371], [3.198, 7.099, 10.543], [0.791, 4.415, 0.752], [9.765, 0.135, 4.644], [4.441, 5.347, 1.524], [3.689, 10.692, 11.026], [0.763, 10.031, 0.502], [7.854, 4.598, 2.521], [6.304, 3.766, 8.174], [5.776, 1.743, 1.052], [7.141, 9.246, 4.637], [8.171, 11.276, 10.148], [0.307, 6.352, 5.762], [0.739, 5.63, 9.201], [8.966, 5.144, 10.374], [9.397, 8.338, 10.336]]}}, "structure_relaxed_by_dft": {"cubic_cell_side_angstrom": 11.261, "positions_angstrom": {"Hf": [[7.99, 5.617, 5.417], [10.47, 2.918, 4.726], [1.839, 0.249, 8.328], [3.631, 3.233, 10.013], [2.564, 5.221, 4.019]], "La": [[3.11, 7.868, 6.985], [6.771, 8.197, 1.35], [5.217, 0.205, 7.224], [2.323, 3.298, 6.668], [9.558, 1.746, 1.418], [10.45, 9.414, 7.3], [6.708, 7.645, 8.147], [9.59, 2.075, 7.779], [3.463, 9.213, 2.625], [6.816, 1.991, 4.299], [10.424, 7.664, 2.873], [2.612, 2.0, 2.28]], "O": [[10.761, 1.138, 3.715], [4.582, 3.409, 1.204], [1.736, 9.836, 7.203], [3.098, 3.315, 4.32], [5.075, 1.046, 2.456], [0.628, 4.363, 4.698], [2.543, 10.932, 1.193], [4.232, 1.249, 11.002], [0.688, 7.67, 6.668], [7.81, 6.475, 10.282], [2.147, 3.086, 0.076], [9.134, 4.026, 5.888], [10.914, 5.662, 1.71], [1.909, 7.054, 8.87], [7.021, 2.835, 1.931], [6.345, 2.422, 6.897], [2.422, 0.072, 3.677], [6.348, 5.598, 1.491], [2.429, 4.848, 1.976], [7.27, 0.21, 8.46], [2.056, 4.233, 8.975], [7.11, 0.538, 0.349], [9.146, 3.462, 3.21], [0.333, 2.935, 1.923], [11.218, 8.579, 10.714], [2.543, 5.725, 6.018], [1.611, 11.006, 10.238], [11.19, 10.17, 4.986], [6.843, 4.45, 4.163], [2.684, 8.822, 10.971], [6.212, 11.149, 5.113], [10.273, 6.433, 9.78], [3.034, 1.883, 8.581], [1.585, 5.993, 11.008], [10.931, 4.206, 10.413], [9.637, 10.069, 9.632], [9.205, 1.383, 10.172], [0.102, 5.103, 7.432], [0.18, 2.404, 6.426], [4.041, 5.256, 10.773], [1.102, 6.764, 4.061], [3.852, 10.506, 8.929], [8.275, 0.605, 3.072], [7.289, 7.534, 5.718], [8.352, 6.298, 3.234], [4.218, 7.238, 0.967], [4.444, 4.194, 8.074], [5.826, 3.001, 9.916], [5.852, 8.853, 3.477], [8.554, 9.363, 3.672], [8.583, 10.139, 5.977], [2.712, 0.712, 6.319], [6.88, 5.372, 7.208], [11.156, 0.354, 8.0], [4.274, 5.987, 3.314], [8.921, 7.994, 8.349], [5.011, 9.832, 0.585], [1.122, 8.878, 2.045], [7.49, 9.18, 10.459], [8.954, 1.393, 5.502], [4.465, 7.449, 9.085], [2.893, 9.099, 4.937], [9.821, 6.66, 5.274], [10.644, 10.928, 1.074], [5.611, 9.183, 6.663], [8.679, 4.276, 0.683], [8.262, 3.914, 8.941], [9.033, 7.945, 0.921]], "Ta": [[1.823, 10.604, 5.253], [3.212, 7.059, 10.434], [0.788, 4.462, 0.888], [9.426, 11.102, 4.389], [4.448, 5.346, 1.505], [3.672, 10.627, 10.836], [0.799, 9.929, 0.49], [7.843, 4.677, 2.466], [6.231, 3.768, 8.165], [5.77, 1.792, 0.951], [6.915, 9.304, 5.001], [8.087, 11.133, 10.052], [0.286, 6.134, 5.733], [0.761, 5.537, 9.171], [8.983, 5.008, 10.267], [9.342, 8.212, 10.289]]}}, "run_times": ["melt and quench on the learned potential PET-MAD-S 1.6 (with VASP's single points, to correct its pressure), 6 runs (101 to 102 atoms): 10,010 to 10,894 s each on 4 vCPUs (AMD EPYC).", "r²SCAN+rVV10 relaxation in VASP, 6 runs (101 to 102 atoms): 692 to 9,646 s each on 16 vCPUs (AMD EPYC, Intel Xeon).", "r²SCAN response to a field in VASP, 4 runs (101 to 102 atoms): 1,880 to 5,270 s each on 16 vCPUs (AMD EPYC, Intel Xeon).", "r²SCAN+rVV10 force constants in VASP, 4 runs (101 to 102 atoms): 794 to 1,338 s each on 16 vCPUs (AMD EPYC, Intel Xeon).", "r²SCAN+rVV10 elastic constants in VASP, 6 runs (101 to 102 atoms): 1,462 to 4,185 s each on 16 vCPUs (AMD EPYC, Intel Xeon).", "HSE06 levels in VASP, 4 runs (101 to 102 atoms): 351 to 576 s each on 16 vCPUs (AMD EPYC, Intel Xeon).", "r²SCAN optical spectrum in VASP, 4 runs (101 to 102 atoms): 759 to 1,598 s each on 16 vCPUs (AMD EPYC, Intel Xeon).", "r²SCAN response to a field in VASP (again, by damped steps, as the Born charges had missed their sum rule) (101 atoms): 4,206 s on 16 vCPUs (AMD EPYC)."]}